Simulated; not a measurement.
{"formula": "Ca3Ge2P4", "space_group": "P2_1/c", "property": "point defect", "of": {"defect": "S on P's site", "site": ["P", "4e", 0.0049, 0.5592, 0.7502]}, "method": {"name": "DD-RSH-CAM supercell at one k-point, with the atoms held where r²SCAN left them after a search in PBEsol, and corrected for its size", "program": "VASP 6.6.1, with our DFT code for the band gap and the permittivities, and pydefect 0.10.1 for the correction", "known_error": "Seventeen donors' levels were 0.19 eV from measured ones on average, but the six deeper than 0.1 eV were 0.4 off and the worst 1.7."}, "notes": ["Only the nearest neighbours are listed, so longer bonds may be left out."], "caution": "Some of these results are doubtful; see the notes after them.", "values": {"host_band_gap_eV": 1.47, "stable_charges": [1, -1], "further_charges_may_be_stable": true, "transition_levels": [{"charges": "+1/-1", "above_valence_band_eV": 1.39, "below_conduction_band_eV": 0.08}]}, "structure": {"cell": {"a": 7.127, "b": 17.474, "c": 7.056, "beta": 111.73}, "sites": [["Ca", "4e", 0.2157, 0.1831, 0.0117], ["Ca", "4e", 0.2571, 0.0607, 0.5115], ["Ca", "4e", 0.2622, 0.5596, 0.5043], ["Ge", "4e", 0.2092, 0.6259, 0.0303], ["Ge", "4e", 0.3187, 0.742, 0.9158], ["P", "4e", 0.0049, 0.5592, 0.7502], ["P", "4e", 0.0367, 0.6852, 0.224], ["P", "4e", 0.4905, 0.1974, 0.7731], ["P", "4e", 0.4998, 0.5661, 0.2448]], "relaxed_in": "r²SCAN", "starting_structure": "a measured one from the Crystallography Open Database"}, "ground_state": {"method": "r²SCAN", "program": "our DFT code", "energy_above_hull_meV_per_atom": 0, "magnetic_order": "none"}, "notes_on_the_results": {"notes": ["Charges from +1 to −1 were calculated, in a supercell of 108 atoms whose images lie 11.7 Å apart. There, at one mean-value k-point, away from Γ, VASP relaxed twelve defect structures with PBEsol, and then, with r²SCAN, the best at each charge that the defect held. A relaxation stops, often at its first step in the second functional, once it is predicted to gain under 4 meV more in the first or 8 meV in the second, and that gain is counted. One that runs out of steps may have up to 50 meV left. The size correction (after Kumagai and Oba) uses a static permittivity of 15.0 to 16.5 by axis. Of three sites it is on the one that is lowest at a charge of +1, by 0.57 and 0.67 eV in PBEsol. Its other charges were started only there, and on another site its levels may differ. Of the four sites that P has, only three were calculated.", "VASP then ran DD-RSH-CAM on three of the defect's structures and on the perfect cell, with the atoms held. Those are the states that were stable in r²SCAN or might become so, and the hybrid hasn't tested any other charge. The valence-band top is the perfect cell's highest level, moved by r²SCAN's step from its k-point to the true top, and the gap of 1.5 eV is DD-RSH-CAM's by our DFT code. DD-RSH-CAM's share of exact exchange falls from 100% at short range to 11% at long range, which is the inverse of the crystal's electronic permittivity, and is half way between at 0.4 Å.", "As the Fermi level rises through the gap, the defect's charge goes from +1 to −1. (+1/−1) lies 1.39 eV above the valence-band top and 0.08 eV below the conduction-band bottom. It takes more than one electron at once, but there the charge 0 lies 0.04 eV higher by a hydrogen-like estimate, so near that a negative U isn't shown.", "Counting from the valence-band top, the study from r²SCAN's energies, in HSE06's gap of 1.4 eV, has (+1/−1) at 1.25 eV. That puts (+1/−1) 0.13 eV below HSE06's conduction-band bottom.", "At a charge of +1, it has 1 Ge at 2.35 Å, where P had 1 Ge at 2.29 Å. At a charge of −1, it has 5 Ca at 2.69 to 3.07 Å and 1 Ge at 2.86 Å, where P had 1 Ge at 2.29 Å and 4 Ca at 2.90 to 2.95 Å, and lies 0.5 Å off the site.", "The level (+1/−1) lies so near the conduction-band bottom that the charge −1 may not be stable.", "The remaining notes are on the crystal's structure and ground state.", "At its size, the gap in r²SCAN is typically 20 to 40% too narrow, by our tests, and can be under half the real one."]}, "run_times": {"this_property": ["Our DFT code, r²SCAN DFPT permittivity and Born charges with their ground state (36 atoms, 30 k-points, further k-points of its own for the field's response): 7.1 min on 16 vCPUs (AMD EPYC).", "Our DFT code, RPA@r²SCAN dielectric matrix at one q-point with its ground state (36 atoms, 2 k-points, 3,405 empty bands, 100 eV screening cutoff): 6.5 min on 16 vCPUs (AMD EPYC).", "Our DFT code, DD-RSH-CAM single point (36 atoms, 12 k-points): 5.0 min on 32 vCPUs (AMD EPYC).", "Our DFT code, r²SCAN single point (36 atoms, 12 k-points): 24 s on 4 vCPUs (AMD EPYC).", "Our DFT code, HSE06 single point (36 atoms, 12 k-points): 3.9 min on 32 vCPUs (AMD EPYC).", "Our DFT code, r²SCAN single point with band energies (36 atoms, 24 k-points, bands at 4 k-points): 21 s on 16 vCPUs (AMD EPYC).", "Our DFT code, r²SCAN DFPT Γ-point phonons, permittivity and Born charges with their ground state (36 atoms, 30 k-points, further k-points of its own for the field's response): 10 min on 16 vCPUs (AMD EPYC).", "pydefect, finite-size charge corrections, 26 runs: 2 to 6 s each on 4 vCPUs, summing to 84 s.", "Its runs, timed or not, include those on the perfect crystal, and the semilocal search for the defect's structures."]}}